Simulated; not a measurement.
{"formula": "Cu2S", "space_group": "R-3m", "property": "relaxed structure and formation energy", "method": {"name": "r²SCAN", "program": "dft", "known_error": "On compounds other than oxides and halides in our tests, it missed measured formation enthalpies by 0.06 eV per atom and volumes by 1.6% on average. Its competing phases and elements may have used any of our builds. Put on one zero, their energies agreed within 0.13 meV per atom in nine of ten, but about one magnetic run in fifty ended in another state."}, "notes": ["The hull is built from a list of measured and predicted phases of these elements, in the same method. Most of those were relaxed by a learned potential and then loosely by DFT, which in a few left the potential's cell as it was.", "In our tests the cohesive energies of 22 transition metals missed by 0.4 eV per atom on average, and a compound carries its elements' errors in proportion.", "A label such as Cu1 counts that element's sites, in the structure's order.", "The formation energy is relative to fcc Cu and orthorhombic S₈.", "r²SCAN puts Cu's and Ag's filled d levels too high, so such a compound's gap is typically 0.6 to 1.1 eV too narrow, and can close."], "caution": "Some of these results are doubtful; see the notes after them.", "structure": {"cell": {"a": 7.014, "c": 8.463}, "sites": [["Cu", "3a", 0, 0, 0], ["Cu", "9d", 0.5, 0, 0.5], ["S", "6c", 0, 0, 0.2618]], "relaxed_in": "r²SCAN", "before_relaxation": {"source": "a calculated one from the Alexandria database", "space_group": "C2/m", "cell": {"a": 7.395, "b": 6.897, "c": 5.016, "beta": 91.7}, "sites": [["Cu", "2a", 0, 0, 0], ["Cu", "2c", 0, 0, 0.5], ["Cu", "4e", 0.25, 0.25, 0], ["S", "4i", 0.2469, 0, 0.2677]]}}, "values": {"formation_energy_eV_per_atom": -0.146, "energy_above_hull_meV_per_atom": 76, "cohesive_energy_eV_per_atom": 3.73, "band_gap_eV": 1.01, "gap_is_direct": false, "least_direct_gap_eV": 1.05, "density_g_per_cm3": 4.4, "volume_Å3_per_atom": 20.03, "magnetic_order": "none", "dimensions_of_bonding": 3, "is_polar": false, "nearest_neighbours_Å": {"Cu–S": 2.18}, "neighbours": {"Cu1": "2 S at 2.22 Å (180° apart) and 6 Cu at 2.47 Å", "Cu2": "2 S at 2.18 Å (180° apart) and 2 Cu at 2.47 Å", "S": "4 Cu (3 at 2.18 and 1 at 2.22 Å)"}, "lowest_mixture_of_other_formulas": [{"formula": "Cu3S2", "space_group": "P-42_1m", "share_of_atoms": 0.833, "formation_energy_eV_per_atom": -0.267, "structure_is_by_analogy": true}, {"formula": "Cu", "share_of_atoms": 0.167}], "energy_above_that_mixture_meV_per_atom": 76}, "measured": ["Measured on Cu2S (chalcocite, P21/c): band gap 1.2 eV (direct).", "Measured on Cu2S (phase not stated): band gap 1.2 eV.", "Measured on Cu2S (P21/c): band gap 1.2 eV (indirect).", "Measured on Cu2S (phase not stated): cohesive energy 3.55 eV per atom (heats of formation).", "Measured on Cu2S (phase not stated): density 5.6 g/cm³ (293 to 298 K).", "Measured on Cu2S (α, orthorhombic): density 5.8 g/cm³.", "Measured on Cu2S (chalcocite, P21/c): density 5.7 g/cm³ (specific gravity).", "Measured on Cu2S (P21/c): formation enthalpy -19 kcal/mol, or -0.275 eV/atom (crystalline, from alpha sulfur).", "Measured on Cu2S (chalcocite, P21/c): formation enthalpy -79.5 kJ/mol (298.15 K).", "Measured on Cu2S (orthorhombic): formation enthalpy -79.5 kJ/mol (298 K).", "Measured on Cu2S (γ): smallest direct gap 1.7 eV (film, 300 K, transmission and reflection).", "Measured on Cu2S (γ): smallest direct gap 1.83 eV (film, 300 K, transmission and reflection).", "Measured on Cu2S (P43212): volume 15.02 Å³/atom (diffraction)."], "notes_on_the_results": {"notes": ["DFT reaches this structure both by itself and after a learned potential has taken the relaxation's first steps. No distortion of lower symmetry was looked for, except any that an order of spins or orbitals brings, so the crystal may be unstable against one.", "The crystal's relaxation began in space group C2/m with 6 atoms in the primitive cell, and ended within 0.03 Å of the higher symmetry of space group R-3m.", "Another structure of this formula, one from the Materials Project in space group P2_1/c, lies 57 meV per atom below the crystal. That structure has a formation energy of −0.204 eV per atom and 14.8 Å³ per atom, and is listed with 144 atoms in its primitive cell. On its own mesh of k-points, that structure's gap is 0.6 eV in r²SCAN (a full calculation, which looks between those k-points, may find it up to 1 eV narrower, or closed).", "Another structure of this formula, one from the Materials Project in space group P4_32_12, lies 52 meV per atom below the crystal.", "No moments survive from a start with parallel spins.", "The band gap is indirect, from the zone-boundary point k = (0.5, 0, 0.5) to Γ. The least direct gap lies at Γ. Here k is in the reciprocal axes of the conventional cell."]}, "run_times": {"relaxation_and_ground_state": ["The learned potential PET-MAD, first guess at the structure, which DFT may not use (6 atoms): 17 s on 4 vCPUs (AMD EPYC).", "r²SCAN single point, 2 runs (6 atoms, 80 k-points, spin-polarised): 10 to 11 s each on 4 vCPUs.", "r²SCAN relaxation, 2 runs (6 atoms): 9 s (48 k-points, 5 steps) and 20 s (144 k-points, 7 steps) on 4 vCPUs (Intel Xeon).", "r²SCAN relaxation (6 atoms, 320 k-points, 5 steps): 7 s on 16 vCPUs (AMD EPYC).", "r²SCAN single point with band energies, 6 runs (6 atoms, 80 k-points): from 5 s (bands at 17 k-points) to 14 s (bands at 45 k-points) on 4 vCPUs, summing to 47 s.", "Together these used 9.5 vCPU-minutes."]}}